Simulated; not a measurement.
{"formula": "C17H13Cl2NO4", "space_group": "P-1", "property": "refractive index and optical absorption", "method": {"name": "r²SCAN+rVV10 by independent particles, moved to HSE06's gap, without excitons, local fields, phonons or spin–orbit coupling", "program": "dft", "known_error": "In our tests on three crystals of molecules or rare-gas atoms the refractive index was 6 to 9% too high, partly because their relaxed cells are denser than the measured ones."}, "notes": ["Local fields, which are strong in a molecule or a molecular ion, would lower the index most along its bonds, and can halve the birefringence, though they hardly changed a carbonate's.", "The onsets rest on HSE06's gap, which is too narrow in such crystals, and leave out excitons, which lower a real edge and so take back much of that error, or reverse it. In our two tests, that gap lay 0.3 and 0.4 eV above the measured edge of absorption.", "Coordinates of k are in the reciprocal axes of the conventional cell.", "The remaining notes are on the crystal's structure and ground state.", "In a crystal of molecules, the gap in r²SCAN+rVV10 was typically 35 to 45% narrower than by G₀W₀ in our tests."], "caution": "Some of these results are doubtful; see the notes after them.", "structure": {"cell": {"a": 7.65, "b": 7.99, "c": 13.688, "alpha": 100.44, "beta": 102.77, "gamma": 104.76}, "sites": [["C", "2i", 0.0101, 0.2055, 0.1494], ["C", "2i", 0.0162, 0.0153, 0.2681], ["C", "2i", 0.0819, 0.3793, 0.1325], ["C", "2i", 0.0897, 0.1784, 0.2457], ["C", "2i", 0.1356, 0.1175, 0.8024], ["C", "2i", 0.1432, 0.9293, 0.9228], ["C", "2i", 0.1665, 0.3879, 0.5644], ["C", "2i", 0.2139, 0.0873, 0.8969], ["C", "2i", 0.2163, 0.5132, 0.2066], ["C", "2i", 0.2347, 0.5469, 0.7322], ["C", "2i", 0.2744, 0.694, 0.1881], ["C", "2i", 0.3062, 0.4902, 0.3117], ["C", "2i", 0.3532, 0.3939, 0.575], ["C", "2i", 0.3802, 0.9208, 0.6264], ["C", "2i", 0.4234, 0.5619, 0.7494], ["C", "2i", 0.4887, 0.9894, 0.2663], ["C", "2i", 0.4843, 0.4832, 0.6696], ["H", "2i", 0.02, 0.4034, 0.0589], ["H", "2i", 0.0604, 0.3207, 0.491], ["H", "2i", 0.1321, 0.5748, 0.3766], ["H", "2i", 0.1931, 0.2421, 0.7836], ["H", "2i", 0.2049, 0.9061, 0.9964], ["H", "2i", 0.1836, 0.6054, 0.7936], ["H", "2i", 0.2581, 0.9696, 0.6137], ["H", "2i", 0.3314, 0.7763, 0.6156], ["H", "2i", 0.3642, 0.0339, 0.2514], ["H", "2i", 0.394, 0.3309, 0.5106], ["H", "2i", 0.4428, 0.9905, 0.7945], ["H", "2i", 0.453, 0.9478, 0.5682], ["H", "2i", 0.4781, 0.3656, 0.1759], ["O", "2i", 0.1905, 0.7402, 0.1167], ["O", "2i", 0.2368, 0.3007, 0.3172], ["O", "2i", 0.2718, 0.5944, 0.3911], ["O", "2i", 0.429, 0.8003, 0.2614], ["N", "2i", 0.1064, 0.4617, 0.6411], ["Cl", "2i", 0.1178, 0.9802, 0.3853], ["Cl", "2i", 0.411, 0.2537, 0.9808]], "relaxed_in": "r²SCAN+rVV10", "starting_structure": "a measured one from the Crystallography Open Database"}, "values": {"refractive_index_at_long_wavelengths": 1.8, "electronic_permittivity": 3.23, "refractive_index_at_589_nm": 1.86, "refractive_index_at_589_nm_by_polarisation": {"at 30° from a": 1.66, "at 34° from c": 1.86, "at 55° from b": 2.05}, "birefringence_at_long_wavelengths": 0.326, "birefringence_at_589_nm": 0.393, "abbe_number": 14, "onset_of_direct_absorption_at_1_per_μm_eV": 3.46, "onset_above_band_gap_eV": 0.05, "onset_of_direct_absorption_at_10_per_μm_eV": 3.49, "direct_absorption_at_589_nm_per_μm": 0, "efficiency_of_an_ideal_solar_cell_0.5_μm_thick_by_direct_absorption_percent": 0.9}, "ground_state": {"method": "r²SCAN+rVV10", "program": "dft", "energy_above_hull_meV_per_atom": 294, "magnetic_order": "none"}, "notes_on_the_results": {"notes": ["Every transition is moved up by 0.78 eV, which makes the least direct gap 3.46 eV, as in HSE06. The band gap in HSE06 is 3.41 eV, and without phonons nothing is absorbed between the two.", "The transition across r²SCAN+rVV10's least direct gap, at the zone-boundary point k = (−0.5, 0.5, 0.5), is forbidden or nearly so: its Kane energy 2|p|²/m is under 0.01 eV. The first transition at that point whose mean Kane energy is 1 eV or more lies 0.61 eV higher. But absorption is strong just above that gap, so the transition across the least direct gap doesn't describe the edge.", "Some polarisation reaches 1 per μm at 3.46 eV, but from 3.72 to 3.93 eV none does, and only at 4.72 eV do they all. The first polarisation lies at 32° from b and the last at 37° from b, 22° apart. In between, the strongest absorption falls back to 0.00 per μm, at 3.82 eV.", "Up to 10 eV, the mean ε₂, smoothed by 0.1 eV, has 5 peaks, of which the lowest in energy and the most prominent are 1.9 at 3.6 eV, 3.4 at 4.2 eV, 1.9 at 5.2 eV and 3.8 at 5.7 eV.", "A weaker band lies below the main absorption, and the onset at 1 per μm may be either's.", "The remaining notes are on the crystal's structure and ground state.", "Its volume ends 7% smaller than in the measured structure from which it began. The calculation leaves out thermal and zero-point expansion."]}, "run_times": {"this_property": ["HSE06 single point with band energies (74 atoms, 12 k-points, bands at 7 k-points): 55 s on 32 vCPUs (Intel Xeon).", "r²SCAN+rVV10 single point with independent-particle optics (74 atoms, 24 k-points, 12-point k-mesh for the optics, 306 bands, k·p interpolation between the k-points): 91 s on 16 vCPUs (Intel Xeon).", "r²SCAN+rVV10 single point with independent-particle optics (74 atoms, 24 k-points, 1 k-point for the optics, 105 empty bands): 57 s on 16 vCPUs (Intel Xeon).", "Together these used 69 vCPU-minutes."]}}